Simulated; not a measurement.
{"formula": "K2CuTaS4", "space_group": "Fddd", "property": "band gap under pressure", "method": {"name": "r²SCAN+rVV10, from cells of slightly less and more volume with the shape and atoms relaxed, at 0 K", "program": "dft", "known_error": "In our tests of r²SCAN on nine mostly stiff crystals without moments, the gap's dE/d ln V was on average 1.0 eV from the measured one and its dE/dP 7 meV per GPa, though a soft crystal's error per GPa can be many times that."}, "notes": ["The slopes leave out spin–orbit coupling, which can change them.", "The remaining notes are on the crystal's structure and ground state.", "r²SCAN+rVV10 puts Cu's and Ag's filled d levels too high, so such a compound's gap is typically 0.6 to 1.1 eV too narrow, and can close."], "caution": "Some of these results are doubtful; see the notes after them.", "structure": {"origin_choice": 2, "cell": {"a": 5.527, "b": 12.98, "c": 22.885}, "sites": [["K", "16g", 0.125, 0.125, 0.446], ["Cu", "8a", 0.125, 0.125, 0.125], ["Ta", "8b", 0.125, 0.125, 0.625], ["S", "32h", 0.1176, 0.2734, 0.9313]], "relaxed_in": "r²SCAN+rVV10", "starting_structure": "a calculated one, made by putting other elements into a structure from the Materials Project or the Crystallography Open Database and relaxing it with the learned potential PET-OMat"}, "values": {"gap_slope_with_pressure_meV_per_GPa": -7.3, "gap_slope_with_log_volume_eV": 0.17, "least_direct_gap_slope_with_log_volume_eV": -0.13, "hydrostatic_bulk_modulus_GPa": 22.9}, "ground_state": {"method": "r²SCAN+rVV10", "program": "dft", "energy_above_hull_meV_per_atom": 0, "band_gap_eV": 2.58, "band_gap_with_spin_orbit_eV": 2.56, "magnetic_order": "none"}, "notes_on_the_results": {"notes": ["With 2% less and more volume (steps of 0.02 in ln V), and the shape and atoms relaxed, the pressure changes by +0.48 and −0.43 GPa, which is a bulk modulus of 22.9 GPa. Each 1% of volume changes a by 0.11%, b by 0.47% and c by 0.42%.", "The r²SCAN+rVV10 gap changes by −5 meV when squeezed and by +1 meV when stretched, so dE/d ln V is 0.17 eV and dE/dP is −7.3 meV per GPa. The two sides differ, so that slope is rough.", "The least direct gap changes by +2 meV when squeezed and by −3 meV when stretched, so its dE/d ln V is −0.13 eV and its dE/dP is 5.5 meV per GPa.", "A slope of under 1 eV in the volume is within the method's error, so even its sign is unsure."]}, "run_times": {"this_property": ["r²SCAN+rVV10 relaxation in a fixed cell, 6 runs (16 atoms, 160 k-points): from 11 s (3 steps) to 31 s (4 steps) on 16 vCPUs, summing to 2.2 min.", "r²SCAN+rVV10 single point with band energies, 3 runs (16 atoms, 20 k-points): from 6 s to 8 s (both of those: bands at 25 k-points) on 16 vCPUs (Intel Xeon), summing to 21 s.", "Together these used 40 vCPU-minutes."]}}